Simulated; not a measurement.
{"formula": "Np2Zr2O5Se2", "space_group": "I4/mmm", "property": "magnetic ground state among collinear orders", "method": {"name": "r²SCAN", "program": "dft", "known_error": "On compounds of Ce, Yb and the actinides in our tests, it told rightly whether a magnet has a net moment or is an antiferromagnet in 29 of 41, and gave moments to 30 of 43 that have no magnetic order."}, "notes": ["The moments are spins alone, and a site's is that within a sphere whose radius is about 0.4 of its atom's shortest bond.", "The values with spin–orbit coupling rest on a further run, with no atom moved and the spins started along c. All the others leave it out. A small change in an actinide's spin doesn't show that the coupling matters little.", "A partly filled 5f shell has several states in r²SCAN, and a calculation can end in one that is up to 0.1 eV per atom above the lowest, with another gap and another ranking of the magnetic orders.", "The moments on neptunium are the spins alone, without the orbital moment, which opposes the spin and is usually as large or larger. The real moments on neptunium, and their order, may be quite different, or they may vanish.", "r²SCAN puts the filled 5f levels of neptunium too high and the empty ones too low, so the real gap may be much wider than r²SCAN's, as it was by 1.5 to 2 eV in our tests of three dioxides.", "With spin–orbit coupling a gap in r²SCAN is usually too narrow, so it needn't be nearer the real one than the gap without."], "caution": "Some of these results are doubtful; see the notes after them.", "values": {"magnetic_order": "ferromagnetic", "kind_of_order_is_decided_in_this_method": false, "net_moment_μB_per_formula_unit": 8.0, "magnetisation_T": 0.46, "site_moments_μB": {"Np": 3.53, "Se": -0.04}, "with_spin_orbit": {"sizes_of_spin_moments_μB": {"Np": 3.4}, "net_spin_moment_μB_per_formula_unit": 7.76}, "without_it_on_the_same_k_points": {"sizes_of_spin_moments_μB": {"Np": 3.53}, "net_spin_moment_μB_per_formula_unit": 8.0}, "list_of_orders_from_another_structure_or_filling": [{"order": "spins opposed in half of the Np–Np pairs at 4.02 Å, half at 5.01 Å, all at 5.69 Å and none at 8.15 Å", "energy_meV_per_magnetic_atom": -503}, {"order": "spins opposed in all of the Np–Np pairs at 4.02 Å, half at 5.01 Å, none at 5.69 Å and all at 8.15 Å", "energy_meV_per_magnetic_atom": -376}, {"order": "spins opposed in all of the Np–Np pairs at 4.02 Å, half at 5.01 Å, none at 5.69 Å and none at 8.15 Å", "energy_meV_per_magnetic_atom": -376}, {"order": "spins opposed in none of the Np–Np pairs at 4.02 Å, none at 5.01 Å, none at 5.69 Å and all at 8.15 Å", "energy_meV_per_magnetic_atom": -0.1}, {"order": "parallel spins", "energy_meV_per_magnetic_atom": 0}]}, "structure": {"cell": {"a": 4.039, "c": 24.627}, "sites": [["Np", "4e", 0, 0, 0.334], ["Zr", "4e", 0, 0, 0.0793], ["O", "2a", 0, 0, 0], ["O", "8g", 0, 0.5, 0.1013], ["Se", "4e", 0, 0, 0.2055]], "relaxed_in": "r²SCAN", "starting_structure": "a calculated one from the Alexandria database"}, "ground_state": {"method": "r²SCAN", "program": "dft", "energy_above_hull_meV_per_atom": 21}, "notes_on_the_results": {"notes": ["Opposed spins lay about as low or lower in the rougher runs, and that order may not have been relaxed in the structure by which parallel spins then gained, so the kind of order isn't decided.", "By their coarse meshes of k-points, the list's energies can be several meV off.", "The pairs that Se bridges at over 140° are Np–Se–Np at 5.71 Å (142°).", "This is the lowest state found from ten collinear starts. The list's distances and energies, per Np, are from rougher runs with fewer k-points, on the structure to which parallel spins first relaxed. With the two compared states relaxed and with the full k-points, the best other state (spins opposed in none of the pairs at 4.02 Å, all at 5.01 Å, none at 5.69 Å and all at 8.15 Å) lies 4.7 meV per Np higher. The list leaves out further states, from +4.7 up. In the list, the states at −0.1 and 0 are metals.", "Parallel spins gain 524 meV per Np by a distortion that changes the crystal's symmetry, to which an opposed order led, and the comparison allows for that. Much of that gain may come from another filling of the f orbitals, and not from the atoms' moves.", "A distortion to a lower symmetry strains the crystal by up to 0.4% and shifts atoms by up to 0.03 Å, which is averaged out in the structure that is given. Before that averaging, Np has 4 O (1 at 2.54, 2 at 2.57 and 1 at 2.61 Å).", "The list is from before parallel spins gained 524 meV per Np, so its differences hold much of that gain, and aren't couplings of the spins."]}}